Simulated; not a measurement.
{"formula": "BiCu2F6", "space_group": "C2/m", "property": "lattice thermal conductivity", "of": {"temperature_K": 300}, "method": {"name": "the phonons' Boltzmann equation by relaxation times, with three-phonon and isotope scattering but none by electrons or spins, and wave-like tunnelling between branches, on forces from r²SCAN", "program": "The DFT code and phono3py 4.13, with our own scripts for the force constants", "known_error": "In our tests near 300 K, some in PBEsol, crystals that were too anharmonic for this method or had imaginary modes came out at 0.3 to 4 times the measured value."}, "notes": ["The crystal is taken as perfectly ordered, and any mixing of its elements on one kind of site, as in a solid solution, would usually lower the conductivity, and greatly if their masses differ widely.", "The supercells' electrons are smeared by 0.2 eV, which weakens any anomaly that comes from the Fermi surface.", "Wavevectors q are in the reciprocal axes of the conventional cell.", "The vibrations are calculated without spin–orbit coupling, which can shift them with such heavy atoms.", "The remaining notes are on the crystal's structure and ground state.", "Without a U, r²SCAN can turn an insulating oxide or halide with moments into a metal.", "r²SCAN can give a metal moments that are too large, or that the real one lacks, and can choose the wrong order."], "caution": "Some of these results are doubtful; see the notes after them.", "values": {"conductivity_W_per_m_K": null}, "structure": {"cell": {"a": 10.885, "b": 4.017, "c": 7.294, "beta": 126.56}, "sites": [["Bi", "2a", 0, 0, 0], ["Cu", "4i", 0.1805, 0, 0.6238], ["F", "4i", 0.0045, 0, 0.6906], ["F", "4i", 0.2648, 0, 0.3468], ["F", "4i", 0.3627, 0, 0.9454]], "relaxed_in": "r²SCAN", "starting_structure": "a calculated one from the Alexandria database"}, "ground_state": {"method": "r²SCAN", "program": "dft", "energy_above_hull_meV_per_atom": 100, "magnetic_order": "ferromagnetic", "kind_of_order_is_decided_in_this_method": false}, "notes_on_the_results": {"notes": ["Those differ slightly, which adds to the error of any difference between the runs, and can by itself fail a check.", "The conductivity isn't settled, since the fitted force constants give imaginary phonons, among them a long sound wave of 2i cm⁻¹ at q = (0, 1/11, 0) (in the Brillouin zone of C2/m), moving the atoms mostly along a, with 46% of its kinetic energy on Bi, 29% on Cu and 25% on F, which may be the fit's error or a real instability.", "With the imaginary modes simply left out, phono3py gives 1.4 W/(m K) at 300 K, as a mean over directions, with principal values from 0.82 to 1.8. That is by relaxation times and tunnelling, and without four-phonon scattering. It may be far off, and counts as no value. In our test in DFT, five real crystals with modes of up to 110i cm⁻¹ came out at 0.3 to 1.9 times their measured conductivities.", "The forces are those of the ferromagnetic state that was calculated, at 0 K. Heat that the spins carry is left out, and so is their scattering of phonons. That scattering would lower the lattice's part, above all where the spins are disordered. In r²SCAN the crystal has no gap, or one of under 0.1 eV. Heat that electrons carry, which is most of a good metal's, is left out, and so is their scattering of phonons. In our test, InAs, InSb and black phosphorus, whose calculated gaps are under 0.1 eV, came within 13% of their measured conductivities. Cu, TiC and θ-TaN came within 15% of the lattice's part in published calculations that have that scattering, but W was 4 times as high. Al was about 2 to 3.5 times as high as published even without it. TiN, HfN, TaC and NbC, which were checked for their high values, were 4 to 9 times as high as published lattice parts.", "In its harmonic spectrum, by frozen waves, a mode at Γ or on the zone's boundary is too soft, beside the calculation's noise, to be sure of its frequency or that it's real.", "The remaining notes are on the crystal's structure and ground state.", "The magnetic order is undecided, since the lowest states are too close to rank with confidence."]}, "run_times": {"this_property": ["Drawing of randomly displaced supercells: 2 s on 4 vCPUs (AMD EPYC).", "r²SCAN single point, 161 runs (spin-polarised): from 14 s (27 atoms, 36 k-points) to 1.9 min (45 atoms, 72 k-points) on 16 vCPUs (AMD EPYC), summing to 1.9 h.", "r²SCAN single point (36 atoms, 36 k-points, spin-polarised): 3.2 min on 16 vCPUs (AMD EPYC).", "phono3py, harmonic phonons, after a fit of force constants to given forces (9 atoms, 1,050 q-points): 87 s on 16 vCPUs (AMD EPYC).", "phono3py, phonon Boltzmann transport by relaxation times with three-phonon scattering, after a fit of force constants to given forces (9 atoms, 1,050 q-points): 5.4 min on 16 vCPUs (AMD EPYC).", "Together these used 34 vCPU-hours."]}}